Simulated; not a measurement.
{"material": "amorphous Al₀.₆P₀.₄O₁.₉ on GaN", "family": "amorphous insulators on GaN and silicon carbide", "design": {"channel": "GaN", "host": "Al", "guest": "P", "share": 0.4, "nitrogen": 0}, "what": "one periodic stack of amorphous Al₀.₆P₀.₄O₁.₉ and GaN(0001), with two interfaces", "formula": "Al25Ga120H18N120O89P17", "method": "Quenched from the melt with the learned potential PET-MAD, and partly relaxed in r²SCAN with the channel's inner planes held. The barriers use this stack's line-up, HSE06 edges for the channel, and dielectric-dependent PBE0 edges for the vibrating glass. The channel is two mirrored halves, whose backs are capped with hydrogen and face each other across a gap.", "check_against_measurements": {"summary": "Barriers for holes were compared with 18 photoemission values from three groups, mostly of simple oxides on GaN. A change of insulator within one group's values was 0.63 eV off, against 1.03 eV for predicting no change, but among the metal oxides alone it was hardly better than predicting no change. Barriers for electrons failed the same check (1.6 eV off, no better than no change), and oxynitrides, the interface's own dipole and the other properties are unchecked.", "properties": {"barrier for holes": {"bar": "missed, with an error in a change of 0.63 eV, where 0.5 was allowed and predicting no change gives 1.03", "least_change_taken_as_resolved": "0.65 eV"}}, "failed": {"barrier for electrons": "an error in a change of 1.63 eV, against a bar of 0.50 and 1.60 for predicting no change"}}, "known_limit": "Against 12 measured cases on GaN and SiC, ten of this method's conduction edges were within about 0.8 eV, as often high as low. MgO's was about 3 eV too low, and that of an oxide of Al and Ti 1.5 eV too high. So a change in the barrier for electrons between insulators was no better than predicting none.", "caveats": ["By our own rule, a cell is partly crystallised if its cations' strongest Bragg peak is over half a perfect crystal's. Glassy ones have 0.15 to 0.4 of it, and some lie between.", "The hybrid's gaps of these glasses can miss those of real films by about 2 eV either way. Silica's is 9.9 eV against a measured 8.9 (Afanas'ev and Stesmans, 2000), and MgO's barriers on GaN are 2.3 eV for holes and 0.1 for electrons, against a measured 1.2 and 2.8 (Supardan and colleagues, 2019)."], "against_photoemission": "This very pair wasn't compared. In the check's Al₂O₃ on GaN, the insulator's conduction edge over the channel's valence edge is 0.13 eV above the median of 3 series of measurements (whose values span 0.8 eV), and the barrier for holes is within 0.1 eV of the median of 2 series of measurements (whose values span 0.8 eV). In the check's Al₀.₆₄Ti₀.₃₆O₁.₆₈ on GaN, the insulator's conduction edge over the channel's valence edge is 1.55 eV above one group's measured value, and the barrier for holes is 0.66 eV above one group's measured value. This design may miss by another amount.", "quench_ps": 13.8, "partly_crystallised": false, "strongest_bragg_peak_of_the_cations": 0.212, "barriers_ev": {"electrons": 3.342, "holes": 2.125}, "r2scan_gap_at_one_k_point_ev": 1.683, "largest_force_left_ev_angstrom": 0.072, "structure_from_learned_potential": {"lattice_angstrom": [[9.567, 5.524, 0.0], [-9.567, 5.524, 0.0], [0.0, 0.0, 47.206]], "sites_fractional": [["Ga", 0.0005, 0.5018, 0.5933], ["Ga", 0.1625, 0.838, 0.5947], ["Ga", 0.9976, 0.9998, 0.5929], ["Ga", 0.169, 0.3348, 0.5939], ["Ga", 0.3298, 0.6669, 0.5931], ["Ga", 0.3327, 0.1751, 0.595], ["Ga", 0.5059, 0.5108, 0.5971], ["Ga", 0.6643, 0.8371, 0.5939], ["Ga", 0.4986, 0.0066, 0.5927], ["Ga", 0.6614, 0.3429, 0.5964], ["Ga", 0.8338, 0.6692, 0.5932], ["Ga", 0.8292, 0.1699, 0.593], ["N", 0.1656, 0.6724, 0.5808], ["N", 0.3307, 0.0041, 0.5817], ["N", 0.1613, 0.1675, 0.5803], ["N", 0.3351, 0.5022, 0.581], ["N", 0.4969, 0.8353, 0.581], ["N", 0.4971, 0.3418, 0.5805], ["N", 0.6697, 0.6747, 0.5805], ["N", 0.8303, 0.0023, 0.5808], ["N", 0.6649, 0.176, 0.5807], ["N", 0.835, 0.5026, 0.581], ["N", 0.9992, 0.8356, 0.579], ["N", 0.9998, 0.3328, 0.5808], ["Ga", 0.1663, 0.6678, 0.5394], ["Ga", 0.3324, 0.0007, 0.5398], ["Ga", 0.1664, 0.167, 0.5393], ["Ga", 0.3346, 0.4997, 0.5397], ["Ga", 0.4997, 0.8333, 0.5392], ["Ga", 0.4999, 0.3349, 0.5399], ["Ga", 0.6666, 0.6671, 0.5394], ["Ga", 0.833, 0.9999, 0.5393], ["Ga", 0.6666, 0.1691, 0.5395], ["Ga", 0.833, 0.4997, 0.5396], ["Ga", 0.9999, 0.8332, 0.5387], ["Ga", 0.0003, 0.333, 0.5393], ["N", 0.0, 0.5, 0.5258], ["N", 0.1667, 0.8333, 0.5258], ["N", 0.0, 0.0, 0.5258], ["N", 0.1667, 0.3333, 0.5258], ["N", 0.3333, 0.6667, 0.5258], ["N", 0.3333, 0.1667, 0.5258], ["N", 0.5, 0.5, 0.5258], ["N", 0.6667, 0.8333, 0.5258], ["N", 0.5, 0.0, 0.5258], ["N", 0.6667, 0.3333, 0.5258], ["N", 0.8333, 0.6667, 0.5258], ["N", 0.8333, 0.1667, 0.5258], ["Ga", 0.0, 0.5, 0.4843], ["Ga", 0.1667, 0.8333, 0.4843], ["Ga", 0.0, 0.0, 0.4843], ["Ga", 0.1667, 0.3333, 0.4843], ["Ga", 0.3333, 0.6667, 0.4843], ["Ga", 0.3333, 0.1667, 0.4843], ["Ga", 0.5, 0.5, 0.4843], ["Ga", 0.6667, 0.8333, 0.4843], ["Ga", 0.5, 0.0, 0.4843], ["Ga", 0.6667, 0.3333, 0.4843], ["Ga", 0.8333, 0.6667, 0.4843], ["Ga", 0.8333, 0.1667, 0.4843], ["N", 0.1667, 0.6667, 0.4708], ["N", 0.3333, 1.0, 0.4708], ["N", 0.1667, 0.1667, 0.4708], ["N", 0.3333, 0.5, 0.4708], ["N", 0.5, 0.8333, 0.4708], ["N", 0.5, 0.3333, 0.4708], ["N", 0.6667, 0.6667, 0.4708], ["N", 0.8333, 1.0, 0.4708], ["N", 0.6667, 0.1667, 0.4708], ["N", 0.8333, 0.5, 0.4708], ["N", 0.0, 0.8333, 0.4708], ["N", 1.0, 0.3333, 0.4708], ["Ga", 0.1667, 0.6667, 0.4293], ["Ga", 0.3333, 1.0, 0.4293], ["Ga", 0.1667, 0.1667, 0.4293], ["Ga", 0.3333, 0.5, 0.4293], ["Ga", 0.5, 0.8333, 0.4293], ["Ga", 0.5, 0.3333, 0.4293], ["Ga", 0.6667, 0.6667, 0.4293], ["Ga", 0.8333, 1.0, 0.4293], ["Ga", 0.6667, 0.1667, 0.4293], ["Ga", 0.8333, 0.5, 0.4293], ["Ga", 0.0, 0.8333, 0.4293], ["Ga", 1.0, 0.3333, 0.4293], ["N", 0.0, 0.5, 0.4157], ["N", 0.1667, 0.8333, 0.4157], ["N", 0.0, 0.0, 0.4157], ["N", 0.1667, 0.3333, 0.4157], ["N", 0.3333, 0.6667, 0.4157], ["N", 0.3333, 0.1667, 0.4157], ["N", 0.5, 0.5, 0.4157], ["N", 0.6667, 0.8333, 0.4157], ["N", 0.5, 0.0, 0.4157], ["N", 0.6667, 0.3333, 0.4157], ["N", 0.8333, 0.6667, 0.4157], ["N", 0.8333, 0.1667, 0.4157], ["Ga", 0.0, 0.5, 0.3743], ["Ga", 0.1667, 0.8333, 0.3743], ["Ga", 0.0, 0.0, 0.3743], ["Ga", 0.1667, 0.3333, 0.3743], ["Ga", 0.3333, 0.6667, 0.3743], ["Ga", 0.3333, 0.1667, 0.3743], ["Ga", 0.5, 0.5, 0.3743], ["Ga", 0.6667, 0.8333, 0.3743], ["Ga", 0.5, 0.0, 0.3743], ["Ga", 0.6667, 0.3333, 0.3743], ["Ga", 0.8333, 0.6667, 0.3743], ["Ga", 0.8333, 0.1667, 0.3743], ["N", 0.1667, 0.6667, 0.3607], ["N", 0.3333, 1.0, 0.3607], ["N", 0.1667, 0.1667, 0.3607], ["N", 0.3333, 0.5, 0.3607], ["N", 0.5, 0.8333, 0.3607], ["N", 0.5, 0.3333, 0.3607], ["N", 0.6667, 0.6667, 0.3607], ["N", 0.8333, 1.0, 0.3607], ["N", 0.6667, 0.1667, 0.3607], ["N", 0.8333, 0.5, 0.3607], ["N", 0.0, 0.8333, 0.3607], ["N", 1.0, 0.3333, 0.3607], ["H", 0.3333, 1.0, 0.3391], ["H", 0.1667, 0.1667, 0.3391], ["H", 0.3333, 0.5, 0.3391], ["H", 0.5, 0.8333, 0.3391], ["H", 0.6667, 0.6667, 0.3391], ["H", 0.6667, 0.1667, 0.3391], ["H", 0.8333, 0.5, 0.3391], ["H", 0.0, 0.8333, 0.3391], ["H", 1.0, 0.3333, 0.3391], ["Ga", 0.0045, 0.5005, 0.0008], ["Ga", 0.1707, 0.8265, 0.0001], ["Ga", 0.0078, 0.0007, 0.9988], ["Ga", 0.1843, 0.3403, 0.0005], ["Ga", 0.3358, 0.6647, 0.0016], ["Ga", 0.3357, 0.1733, 0.9994], ["Ga", 0.493, 0.4904, 0.9978], ["Ga", 0.6666, 0.8288, 0.9982], ["Ga", 0.5068, 0.9996, 0.0012], ["Ga", 0.6731, 0.3366, 0.0018], ["Ga", 0.8364, 0.662, 0.0006], ["Ga", 0.8448, 0.173, 0.9988], ["N", 0.1707, 0.667, 0.0156], ["N", 0.3373, 0.0025, 0.0121], ["N", 0.167, 0.1633, 0.0138], ["N", 0.3417, 0.5059, 0.0162], ["N", 0.5052, 0.8341, 0.0138], ["N", 0.5033, 0.3311, 0.0138], ["N", 0.6669, 0.6631, 0.0122], ["N", 0.8375, 0.9988, 0.0105], ["N", 0.6744, 0.1681, 0.0125], ["N", 0.8378, 0.4991, 0.0153], ["N", 0.0042, 0.8326, 0.0117], ["N", 0.0104, 0.3338, 0.0132], ["Ga", 0.1672, 0.6665, 0.0557], ["Ga", 0.3337, 0.0005, 0.0544], ["Ga", 0.1667, 0.1664, 0.0551], ["Ga", 0.3347, 0.5008, 0.056], ["Ga", 0.5005, 0.8326, 0.055], ["Ga", 0.4999, 0.3337, 0.055], ["Ga", 0.6656, 0.6656, 0.054], ["Ga", 0.8337, 0.9996, 0.0539], ["Ga", 0.6681, 0.1672, 0.0548], ["Ga", 0.8343, 0.5002, 0.0557], ["Ga", 0.0007, 0.8332, 0.0544], ["Ga", 0.0019, 0.3338, 0.0546], ["N", 0.0, 0.5, 0.0686], ["N", 0.1667, 0.8333, 0.0686], ["N", 0.0, 0.0, 0.0686], ["N", 0.1667, 0.3333, 0.0686], ["N", 0.3333, 0.6667, 0.0686], ["N", 0.3333, 0.1667, 0.0686], ["N", 0.5, 0.5, 0.0686], ["N", 0.6667, 0.8333, 0.0686], ["N", 0.5, 0.0, 0.0686], ["N", 0.6667, 0.3333, 0.0686], ["N", 0.8333, 0.6667, 0.0686], ["N", 0.8333, 0.1667, 0.0686], ["Ga", 0.0, 0.5, 0.11], ["Ga", 0.1667, 0.8333, 0.11], ["Ga", 0.0, 0.0, 0.11], ["Ga", 0.1667, 0.3333, 0.11], ["Ga", 0.3333, 0.6667, 0.11], ["Ga", 0.3333, 0.1667, 0.11], ["Ga", 0.5, 0.5, 0.11], ["Ga", 0.6667, 0.8333, 0.11], ["Ga", 0.5, 0.0, 0.11], ["Ga", 0.6667, 0.3333, 0.11], ["Ga", 0.8333, 0.6667, 0.11], ["Ga", 0.8333, 0.1667, 0.11], ["N", 0.1667, 0.6667, 0.1236], ["N", 0.3333, 1.0, 0.1236], ["N", 0.1667, 0.1667, 0.1236], ["N", 0.3333, 0.5, 0.1236], ["N", 0.5, 0.8333, 0.1236], ["N", 0.5, 0.3333, 0.1236], ["N", 0.6667, 0.6667, 0.1236], ["N", 0.8333, 1.0, 0.1236], ["N", 0.6667, 0.1667, 0.1236], ["N", 0.8333, 0.5, 0.1236], ["N", 0.0, 0.8333, 0.1236], ["N", 1.0, 0.3333, 0.1236], ["Ga", 0.1667, 0.6667, 0.1651], ["Ga", 0.3333, 1.0, 0.1651], ["Ga", 0.1667, 0.1667, 0.1651], ["Ga", 0.3333, 0.5, 0.1651], ["Ga", 0.5, 0.8333, 0.1651], ["Ga", 0.5, 0.3333, 0.1651], ["Ga", 0.6667, 0.6667, 0.1651], ["Ga", 0.8333, 1.0, 0.1651], ["Ga", 0.6667, 0.1667, 0.1651], ["Ga", 0.8333, 0.5, 0.1651], ["Ga", 0.0, 0.8333, 0.1651], ["Ga", 1.0, 0.3333, 0.1651], ["N", 0.0, 0.5, 0.1786], ["N", 0.1667, 0.8333, 0.1786], ["N", 0.0, 0.0, 0.1786], ["N", 0.1667, 0.3333, 0.1786], ["N", 0.3333, 0.6667, 0.1786], ["N", 0.3333, 0.1667, 0.1786], ["N", 0.5, 0.5, 0.1786], ["N", 0.6667, 0.8333, 0.1786], ["N", 0.5, 0.0, 0.1786], ["N", 0.6667, 0.3333, 0.1786], ["N", 0.8333, 0.6667, 0.1786], ["N", 0.8333, 0.1667, 0.1786], ["Ga", 0.0, 0.5, 0.2201], ["Ga", 0.1667, 0.8333, 0.2201], ["Ga", 0.0, 0.0, 0.2201], ["Ga", 0.1667, 0.3333, 0.2201], ["Ga", 0.3333, 0.6667, 0.2201], ["Ga", 0.3333, 0.1667, 0.2201], ["Ga", 0.5, 0.5, 0.2201], ["Ga", 0.6667, 0.8333, 0.2201], ["Ga", 0.5, 0.0, 0.2201], ["Ga", 0.6667, 0.3333, 0.2201], ["Ga", 0.8333, 0.6667, 0.2201], ["Ga", 0.8333, 0.1667, 0.2201], ["N", 0.1667, 0.6667, 0.2336], ["N", 0.3333, 1.0, 0.2336], ["N", 0.1667, 0.1667, 0.2336], ["N", 0.3333, 0.5, 0.2336], ["N", 0.5, 0.8333, 0.2336], ["N", 0.5, 0.3333, 0.2336], ["N", 0.6667, 0.6667, 0.2336], ["N", 0.8333, 1.0, 0.2336], ["N", 0.6667, 0.1667, 0.2336], ["N", 0.8333, 0.5, 0.2336], ["N", 0.0, 0.8333, 0.2336], ["N", 1.0, 0.3333, 0.2336], ["H", 0.3333, 1.0, 0.2552], ["H", 0.1667, 0.1667, 0.2552], ["H", 0.3333, 0.5, 0.2552], ["H", 0.5, 0.8333, 0.2552], ["H", 0.6667, 0.6667, 0.2552], ["H", 0.6667, 0.1667, 0.2552], ["H", 0.8333, 0.5, 0.2552], ["H", 0.0, 0.8333, 0.2552], ["H", 1.0, 0.3333, 0.2552], ["O", 0.1079, 0.181, 0.7385], ["Al", 0.9371, 0.099, 0.8827], ["P", 0.7861, 0.4727, 0.7085], ["O", 0.7038, 0.1056, 0.7985], ["O", 0.187, 0.6132, 0.9122], ["O", 0.7116, 0.3242, 0.7895], ["O", 0.9835, 0.9644, 0.6317], ["P", 0.6624, 0.0857, 0.8824], ["O", 0.5234, 0.0145, 0.6319], ["O", 0.1522, 0.9798, 0.913], ["O", 0.9209, 0.9095, 0.7264], ["O", 0.5005, 0.9819, 0.9609], ["O", 0.1217, 0.5743, 0.855], ["O", 0.148, 0.8282, 0.8748], ["O", 0.8519, 0.9725, 0.7739], ["O", 0.9108, 0.5461, 0.7724], ["P", 0.8554, 0.8578, 0.7567], ["Al", 0.5824, 0.9173, 0.9373], ["O", 0.402, 0.5216, 0.92], ["Al", 0.5691, 0.5808, 0.76], ["O", 0.7404, 0.868, 0.6882], ["Al", 0.0903, 0.5281, 0.7057], ["P", 0.2187, 0.3264, 0.8612], ["O", 0.1125, 0.4078, 0.7265], ["O", 0.9604, 0.14, 0.9189], ["O", 0.8517, 0.1961, 0.9594], ["O", 0.9164, 0.1688, 0.7089], ["Al", 0.816, 0.7612, 0.6973], ["O", 0.3902, 0.661, 0.8621], ["Al", 0.7535, 0.5041, 0.8816], ["O", 0.3148, 0.1965, 0.6313], ["O", 0.1641, 0.5047, 0.6753], ["O", 0.5395, 0.8263, 0.8148], ["O", 0.971, 0.8292, 0.6755], ["Al", 0.0523, 0.4835, 0.8891], ["Al", 0.0249, 0.7213, 0.7853], ["O", 0.6706, 0.4017, 0.6878], ["O", 0.3494, 0.3219, 0.8656], ["Al", 0.0318, 0.6722, 0.8549], ["O", 0.9215, 0.5277, 0.8793], ["O", 0.1658, 0.9409, 0.7223], ["O", 0.7919, 0.1345, 0.6319], ["Al", 0.2828, 0.3842, 0.9405], ["O", 0.0597, 0.0281, 0.9584], ["O", 0.421, 0.3895, 0.6743], ["O", 0.6418, 0.8233, 0.9588], ["Al", 0.503, 0.233, 0.859], ["O", 0.0289, 0.7166, 0.8207], ["O", 0.3086, 0.0901, 0.9561], ["P", 0.2515, 0.9585, 0.8896], ["O", 0.8346, 0.6247, 0.7163], ["O", 0.2023, 0.8053, 0.961], ["O", 0.6202, 0.4074, 0.8594], ["O", 0.9441, 0.3526, 0.915], ["Al", 0.5967, 0.4628, 0.6575], ["O", 0.6525, 0.0401, 0.6761], ["Al", 0.7503, 0.0181, 0.7031], ["O", 0.8335, 0.6859, 0.871], ["O", 0.1908, 0.4171, 0.8848], ["P", 0.1699, 0.4998, 0.6436], ["O", 0.3355, 0.0821, 0.8707], ["P", 0.7562, 0.4506, 0.769], ["P", 0.9633, 0.2589, 0.9359], ["Al", 0.7908, 0.0875, 0.7687], ["O", 0.6829, 0.7846, 0.8578], ["O", 0.1754, 0.7989, 0.7629], ["O", 0.7247, 0.3861, 0.7385], ["P", 0.6041, 0.1651, 0.7974], ["O", 0.6427, 0.8724, 0.6358], ["O", 0.3134, 0.6252, 0.9641], ["Al", 0.5942, 0.7265, 0.6616], ["O", 0.9357, 0.8066, 0.7734], ["O", 0.8078, 0.1336, 0.8695], ["O", 0.835, 0.6368, 0.9614], ["O", 0.5515, 0.581, 0.6336], ["Al", 0.5012, 0.9604, 0.7496], ["O", 0.6647, 0.3707, 0.9635], ["Al", 0.5444, 0.8091, 0.8513], ["O", 0.0331, 0.4816, 0.6313], ["P", 0.6536, 0.0208, 0.6443], ["O", 0.9095, 0.4527, 0.7021], ["O", 0.4711, 0.4927, 0.7323], ["O", 0.2385, 0.2234, 0.9242], ["P", 0.989, 0.8362, 0.6433], ["O", 0.7068, 0.7466, 0.7489], ["O", 0.2964, 0.6311, 0.6318], ["Al", 0.1703, 0.6319, 0.9491], ["O", 0.6164, 0.1931, 0.8808], ["Al", 0.1009, 0.0524, 0.7139], ["O", 0.1832, 0.3655, 0.6356], ["O", 0.5546, 0.9556, 0.8665], ["Al", 0.3432, 0.9528, 0.9467], ["O", 0.4838, 0.77, 0.9163], ["O", 0.9015, 0.9279, 0.884], ["O", 0.5307, 0.1652, 0.8241], ["Al", 0.2514, 0.5675, 0.8369], ["O", 0.4528, 0.6676, 0.6843], ["O", 0.6733, 0.0519, 0.9136], ["P", 0.7045, 0.51, 0.9491], ["O", 0.4832, 0.6111, 0.7876], ["O", 0.1252, 0.8404, 0.6338], ["Al", 0.5609, 0.671, 0.9332], ["Al", 0.3425, 0.6177, 0.8988], ["O", 0.109, 0.3391, 0.9512], ["O", 0.3497, 0.9404, 0.9101], ["Al", 0.2652, 0.2558, 0.6594], ["P", 0.1827, 0.0843, 0.9383], ["O", 0.4563, 0.8023, 0.7657], ["O", 0.15, 0.1415, 0.6831], ["O", 0.2927, 0.6522, 0.8041], ["O", 0.0104, 0.5214, 0.9635], ["O", 0.2185, 0.3976, 0.833], ["P", 0.0219, 0.2524, 0.7329], ["O", 0.5841, 0.5448, 0.9566], ["O", 0.8615, 0.7005, 0.6319], ["O", 0.6653, 0.5111, 0.7763], ["O", 0.1474, 0.7018, 0.7144], ["O", 0.6598, 0.6222, 0.6801], ["P", 0.4426, 0.7221, 0.7926], ["P", 0.2113, 0.8379, 0.7314], ["O", 0.3299, 0.3511, 0.9743], ["O", 0.6754, 0.0224, 0.738], ["O", 0.5054, 0.0921, 0.7726], ["O", 0.7089, 0.49, 0.9179], ["O", 0.6524, 0.3912, 0.6318], ["O", 0.0846, 0.1829, 0.8621], ["P", 0.7782, 0.7813, 0.8807], ["Al", 0.4678, 0.5313, 0.6979], ["O", 0.3695, 0.9156, 0.726], ["O", 0.9354, 0.2441, 0.7594], ["O", 0.7008, 0.7265, 0.9087]]}, "structure_after_r2scan": {"lattice_angstrom": [[9.567, 5.524, 0.0], [-9.567, 5.524, 0.0], [0.0, 0.0, 47.206]], "sites_fractional": [["Ga", 0.9978, 0.4995, 0.5934], ["Ga", 0.1597, 0.8358, 0.5951], ["Ga", 0.9955, 0.998, 0.5932], ["Ga", 0.1662, 0.3326, 0.5942], ["Ga", 0.3268, 0.6641, 0.5937], ["Ga", 0.33, 0.1727, 0.5951], ["Ga", 0.5031, 0.5083, 0.5971], ["Ga", 0.6619, 0.8344, 0.5942], ["Ga", 0.4965, 0.0041, 0.5929], ["Ga", 0.6589, 0.3404, 0.5963], ["Ga", 0.8314, 0.6675, 0.5929], ["Ga", 0.8267, 0.1672, 0.5933], ["N", 0.1633, 0.6707, 0.581], ["N", 0.3285, 0.0018, 0.582], ["N", 0.159, 0.1658, 0.5805], ["N", 0.3322, 0.5002, 0.5811], ["N", 0.4945, 0.8326, 0.5812], ["N", 0.4943, 0.3393, 0.5805], ["N", 0.6672, 0.6726, 0.5805], ["N", 0.828, 0.9999, 0.581], ["N", 0.6629, 0.1736, 0.5808], ["N", 0.8328, 0.5009, 0.5811], ["N", 0.9976, 0.8344, 0.5791], ["N", 0.9972, 0.3307, 0.5809], ["Ga", 0.1662, 0.6678, 0.5395], ["Ga", 0.3321, 0.0004, 0.54], ["Ga", 0.166, 0.1669, 0.5394], ["Ga", 0.3342, 0.4995, 0.5398], ["Ga", 0.4993, 0.8329, 0.5394], ["Ga", 0.4994, 0.3346, 0.54], ["Ga", 0.6663, 0.667, 0.5394], ["Ga", 0.8328, 0.9996, 0.5394], ["Ga", 0.6664, 0.1689, 0.5396], ["Ga", 0.8328, 0.4996, 0.5397], ["Ga", 0.9999, 0.8333, 0.5388], ["Ga", 0.0001, 0.3327, 0.5394], ["N", 0.0, 0.5, 0.5258], ["N", 0.1667, 0.8333, 0.5258], ["N", 0.0, 0.0, 0.5258], ["N", 0.1667, 0.3333, 0.5258], ["N", 0.3333, 0.6667, 0.5258], ["N", 0.3333, 0.1667, 0.5258], ["N", 0.5, 0.5, 0.5258], ["N", 0.6667, 0.8333, 0.5258], ["N", 0.5, 0.0, 0.5258], ["N", 0.6667, 0.3333, 0.5258], ["N", 0.8333, 0.6667, 0.5258], ["N", 0.8333, 0.1667, 0.5258], ["Ga", 0.0, 0.5, 0.4843], ["Ga", 0.1667, 0.8333, 0.4843], ["Ga", 0.0, 0.0, 0.4843], ["Ga", 0.1667, 0.3333, 0.4843], ["Ga", 0.3333, 0.6667, 0.4843], ["Ga", 0.3333, 0.1667, 0.4843], ["Ga", 0.5, 0.5, 0.4843], ["Ga", 0.6667, 0.8333, 0.4843], ["Ga", 0.5, 0.0, 0.4843], ["Ga", 0.6667, 0.3333, 0.4843], ["Ga", 0.8333, 0.6667, 0.4843], ["Ga", 0.8333, 0.1667, 0.4843], ["N", 0.1667, 0.6667, 0.4708], ["N", 0.3333, 1.0, 0.4708], ["N", 0.1667, 0.1667, 0.4708], ["N", 0.3333, 0.5, 0.4708], ["N", 0.5, 0.8333, 0.4708], ["N", 0.5, 0.3333, 0.4708], ["N", 0.6667, 0.6667, 0.4708], ["N", 0.8333, 1.0, 0.4708], ["N", 0.6667, 0.1667, 0.4708], ["N", 0.8333, 0.5, 0.4708], ["N", 0.0, 0.8333, 0.4708], ["N", 1.0, 0.3333, 0.4708], ["Ga", 0.1667, 0.6667, 0.4293], ["Ga", 0.3333, 1.0, 0.4293], ["Ga", 0.1667, 0.1667, 0.4293], ["Ga", 0.3333, 0.5, 0.4293], ["Ga", 0.5, 0.8333, 0.4293], ["Ga", 0.5, 0.3333, 0.4293], ["Ga", 0.6667, 0.6667, 0.4293], ["Ga", 0.8333, 1.0, 0.4293], ["Ga", 0.6667, 0.1667, 0.4293], ["Ga", 0.8333, 0.5, 0.4293], ["Ga", 0.0, 0.8333, 0.4293], ["Ga", 1.0, 0.3333, 0.4293], ["N", 0.0, 0.5, 0.4157], ["N", 0.1667, 0.8333, 0.4157], ["N", 0.0, 0.0, 0.4157], ["N", 0.1667, 0.3333, 0.4157], ["N", 0.3333, 0.6667, 0.4157], ["N", 0.3333, 0.1667, 0.4157], ["N", 0.5, 0.5, 0.4157], ["N", 0.6667, 0.8333, 0.4157], ["N", 0.5, 0.0, 0.4157], ["N", 0.6667, 0.3333, 0.4157], ["N", 0.8333, 0.6667, 0.4157], ["N", 0.8333, 0.1667, 0.4157], ["Ga", 0.0, 0.5, 0.3743], ["Ga", 0.1667, 0.8333, 0.3743], ["Ga", 0.0, 0.0, 0.3743], ["Ga", 0.1667, 0.3333, 0.3743], ["Ga", 0.3333, 0.6667, 0.3743], ["Ga", 0.3333, 0.1667, 0.3743], ["Ga", 0.5, 0.5, 0.3743], ["Ga", 0.6667, 0.8333, 0.3743], ["Ga", 0.5, 0.0, 0.3743], ["Ga", 0.6667, 0.3333, 0.3743], ["Ga", 0.8333, 0.6667, 0.3743], ["Ga", 0.8333, 0.1667, 0.3743], ["N", 0.1667, 0.6667, 0.3607], ["N", 0.3333, 1.0, 0.3607], ["N", 0.1667, 0.1667, 0.3607], ["N", 0.3333, 0.5, 0.3607], ["N", 0.5, 0.8333, 0.3607], ["N", 0.5, 0.3333, 0.3607], ["N", 0.6667, 0.6667, 0.3607], ["N", 0.8333, 1.0, 0.3607], ["N", 0.6667, 0.1667, 0.3607], ["N", 0.8333, 0.5, 0.3607], ["N", 0.0, 0.8333, 0.3607], ["N", 1.0, 0.3333, 0.3607], ["H", 0.3333, 1.0, 0.3391], ["H", 0.1667, 0.1667, 0.3391], ["H", 0.3333, 0.5, 0.3391], ["H", 0.5, 0.8333, 0.3391], ["H", 0.6667, 0.6667, 0.3391], ["H", 0.6667, 0.1667, 0.3391], ["H", 0.8333, 0.5, 0.3391], ["H", 0.0, 0.8333, 0.3391], ["H", 1.0, 0.3333, 0.3391], ["Ga", 0.0032, 0.4985, 0.0009], ["Ga", 0.1697, 0.8251, 0.0003], ["Ga", 0.006, 0.9983, 0.9989], ["Ga", 0.1823, 0.3374, 0.0001], ["Ga", 0.3349, 0.6629, 0.0018], ["Ga", 0.3345, 0.1734, 0.999], ["Ga", 0.4927, 0.4882, 0.998], ["Ga", 0.6653, 0.8274, 0.9986], ["Ga", 0.5053, 0.9979, 0.0012], ["Ga", 0.6721, 0.3349, 0.0021], ["Ga", 0.8352, 0.6607, 0.0005], ["Ga", 0.8437, 0.171, 0.9993], ["N", 0.1697, 0.6655, 0.0157], ["N", 0.3363, 0.0018, 0.012], ["N", 0.1653, 0.1612, 0.0139], ["N", 0.3404, 0.5028, 0.0159], ["N", 0.5039, 0.8328, 0.0141], ["N", 0.5027, 0.3298, 0.014], ["N", 0.6667, 0.6622, 0.0124], ["N", 0.8366, 0.9971, 0.0109], ["N", 0.6733, 0.1664, 0.0126], ["N", 0.8371, 0.4981, 0.0153], ["N", 0.0032, 0.8308, 0.0118], ["N", 0.0096, 0.3323, 0.0134], ["Ga", 0.167, 0.6663, 0.0558], ["Ga", 0.3336, 0.0006, 0.0543], ["Ga", 0.1666, 0.1663, 0.0551], ["Ga", 0.3345, 0.5005, 0.0559], ["Ga", 0.5003, 0.8325, 0.0551], ["Ga", 0.4997, 0.3335, 0.0551], ["Ga", 0.6657, 0.6656, 0.0541], ["Ga", 0.8336, 0.9993, 0.0539], ["Ga", 0.6678, 0.1668, 0.0548], ["Ga", 0.8343, 0.5002, 0.0557], ["Ga", 0.0004, 0.8329, 0.0545], ["Ga", 0.002, 0.3337, 0.0547], ["N", 0.0, 0.5, 0.0686], ["N", 0.1667, 0.8333, 0.0686], ["N", 0.0, 0.0, 0.0686], ["N", 0.1667, 0.3333, 0.0686], ["N", 0.3333, 0.6667, 0.0686], ["N", 0.3333, 0.1667, 0.0686], ["N", 0.5, 0.5, 0.0686], ["N", 0.6667, 0.8333, 0.0686], ["N", 0.5, 0.0, 0.0686], ["N", 0.6667, 0.3333, 0.0686], ["N", 0.8333, 0.6667, 0.0686], ["N", 0.8333, 0.1667, 0.0686], ["Ga", 0.0, 0.5, 0.11], ["Ga", 0.1667, 0.8333, 0.11], ["Ga", 0.0, 0.0, 0.11], ["Ga", 0.1667, 0.3333, 0.11], ["Ga", 0.3333, 0.6667, 0.11], ["Ga", 0.3333, 0.1667, 0.11], ["Ga", 0.5, 0.5, 0.11], ["Ga", 0.6667, 0.8333, 0.11], ["Ga", 0.5, 0.0, 0.11], ["Ga", 0.6667, 0.3333, 0.11], ["Ga", 0.8333, 0.6667, 0.11], ["Ga", 0.8333, 0.1667, 0.11], ["N", 0.1667, 0.6667, 0.1236], ["N", 0.3333, 1.0, 0.1236], ["N", 0.1667, 0.1667, 0.1236], ["N", 0.3333, 0.5, 0.1236], ["N", 0.5, 0.8333, 0.1236], ["N", 0.5, 0.3333, 0.1236], ["N", 0.6667, 0.6667, 0.1236], ["N", 0.8333, 1.0, 0.1236], ["N", 0.6667, 0.1667, 0.1236], ["N", 0.8333, 0.5, 0.1236], ["N", 0.0, 0.8333, 0.1236], ["N", 1.0, 0.3333, 0.1236], ["Ga", 0.1667, 0.6667, 0.1651], ["Ga", 0.3333, 1.0, 0.1651], ["Ga", 0.1667, 0.1667, 0.1651], ["Ga", 0.3333, 0.5, 0.1651], ["Ga", 0.5, 0.8333, 0.1651], ["Ga", 0.5, 0.3333, 0.1651], ["Ga", 0.6667, 0.6667, 0.1651], ["Ga", 0.8333, 1.0, 0.1651], ["Ga", 0.6667, 0.1667, 0.1651], ["Ga", 0.8333, 0.5, 0.1651], ["Ga", 0.0, 0.8333, 0.1651], ["Ga", 1.0, 0.3333, 0.1651], ["N", 0.0, 0.5, 0.1786], ["N", 0.1667, 0.8333, 0.1786], ["N", 0.0, 0.0, 0.1786], ["N", 0.1667, 0.3333, 0.1786], ["N", 0.3333, 0.6667, 0.1786], ["N", 0.3333, 0.1667, 0.1786], ["N", 0.5, 0.5, 0.1786], ["N", 0.6667, 0.8333, 0.1786], ["N", 0.5, 0.0, 0.1786], ["N", 0.6667, 0.3333, 0.1786], ["N", 0.8333, 0.6667, 0.1786], ["N", 0.8333, 0.1667, 0.1786], ["Ga", 0.0, 0.5, 0.2201], ["Ga", 0.1667, 0.8333, 0.2201], ["Ga", 0.0, 0.0, 0.2201], ["Ga", 0.1667, 0.3333, 0.2201], ["Ga", 0.3333, 0.6667, 0.2201], ["Ga", 0.3333, 0.1667, 0.2201], ["Ga", 0.5, 0.5, 0.2201], ["Ga", 0.6667, 0.8333, 0.2201], ["Ga", 0.5, 0.0, 0.2201], ["Ga", 0.6667, 0.3333, 0.2201], ["Ga", 0.8333, 0.6667, 0.2201], ["Ga", 0.8333, 0.1667, 0.2201], ["N", 0.1667, 0.6667, 0.2336], ["N", 0.3333, 1.0, 0.2336], ["N", 0.1667, 0.1667, 0.2336], ["N", 0.3333, 0.5, 0.2336], ["N", 0.5, 0.8333, 0.2336], ["N", 0.5, 0.3333, 0.2336], ["N", 0.6667, 0.6667, 0.2336], ["N", 0.8333, 1.0, 0.2336], ["N", 0.6667, 0.1667, 0.2336], ["N", 0.8333, 0.5, 0.2336], ["N", 0.0, 0.8333, 0.2336], ["N", 1.0, 0.3333, 0.2336], ["H", 0.3333, 1.0, 0.2552], ["H", 0.1667, 0.1667, 0.2552], ["H", 0.3333, 0.5, 0.2552], ["H", 0.5, 0.8333, 0.2552], ["H", 0.6667, 0.6667, 0.2552], ["H", 0.6667, 0.1667, 0.2552], ["H", 0.8333, 0.5, 0.2552], ["H", 0.0, 0.8333, 0.2552], ["H", 1.0, 0.3333, 0.2552], ["O", 0.0962, 0.1669, 0.7395], ["Al", 0.9321, 0.0959, 0.8826], ["P", 0.7764, 0.4618, 0.7089], ["O", 0.6896, 0.0923, 0.7999], ["O", 0.1834, 0.602, 0.9128], ["O", 0.7011, 0.3095, 0.7892], ["O", 0.979, 0.9613, 0.632], ["P", 0.6571, 0.0841, 0.8826], ["O", 0.5207, 0.0097, 0.632], ["O", 0.1449, 0.9661, 0.9132], ["O", 0.9092, 0.8958, 0.7274], ["O", 0.4966, 0.9762, 0.961], ["O", 0.1066, 0.5493, 0.8555], ["O", 0.1437, 0.8112, 0.8755], ["O", 0.8384, 0.9591, 0.7747], ["O", 0.8969, 0.5333, 0.7727], ["P", 0.8429, 0.8441, 0.7578], ["Al", 0.5789, 0.9123, 0.9373], ["O", 0.4029, 0.5151, 0.9211], ["Al", 0.5559, 0.5663, 0.7606], ["O", 0.7286, 0.8564, 0.6893], ["Al", 0.0796, 0.5142, 0.7064], ["P", 0.2222, 0.3162, 0.8626], ["O", 0.1007, 0.3931, 0.7271], ["O", 0.9562, 0.1309, 0.9192], ["O", 0.8498, 0.1878, 0.96], ["O", 0.9043, 0.1545, 0.71], ["Al", 0.8064, 0.7506, 0.6979], ["O", 0.3806, 0.6564, 0.8632], ["Al", 0.7483, 0.4985, 0.8821], ["O", 0.3057, 0.1865, 0.6315], ["O", 0.1535, 0.4947, 0.6757], ["O", 0.5319, 0.8118, 0.8157], ["O", 0.961, 0.8219, 0.6757], ["Al", 0.0445, 0.4753, 0.8904], ["Al", 0.0123, 0.707, 0.7858], ["O", 0.6631, 0.3924, 0.6876], ["O", 0.349, 0.3015, 0.8662], ["Al", 0.0253, 0.6574, 0.8554], ["O", 0.9163, 0.5219, 0.8812], ["O", 0.1525, 0.9254, 0.7231], ["O", 0.7878, 0.1282, 0.6321], ["Al", 0.2807, 0.3725, 0.9402], ["O", 0.0544, 0.0187, 0.9584], ["O", 0.4135, 0.3798, 0.6744], ["O", 0.6383, 0.8203, 0.9594], ["Al", 0.4883, 0.2323, 0.8598], ["O", 0.0196, 0.7003, 0.8213], ["O", 0.3031, 0.0814, 0.956], ["P", 0.2453, 0.9439, 0.8898], ["O", 0.8247, 0.6139, 0.7166], ["O", 0.1976, 0.7987, 0.9613], ["O", 0.6174, 0.4042, 0.8596], ["O", 0.942, 0.3437, 0.9158], ["Al", 0.589, 0.4544, 0.6576], ["O", 0.6478, 0.0333, 0.6765], ["Al", 0.7376, 0.0057, 0.7044], ["O", 0.8294, 0.6812, 0.8723], ["O", 0.1993, 0.4079, 0.8863], ["P", 0.1622, 0.4931, 0.644], ["O", 0.3268, 0.0655, 0.8707], ["P", 0.7425, 0.4364, 0.7693], ["P", 0.961, 0.2496, 0.9366], ["Al", 0.7779, 0.075, 0.7702], ["O", 0.6677, 0.7664, 0.8597], ["O", 0.1626, 0.784, 0.7637], ["O", 0.7112, 0.3744, 0.7386], ["P", 0.5906, 0.1529, 0.7985], ["O", 0.6378, 0.866, 0.6363], ["O", 0.3124, 0.6235, 0.9644], ["Al", 0.5861, 0.7184, 0.6622], ["O", 0.9246, 0.7947, 0.7747], ["O", 0.8054, 0.1363, 0.8702], ["O", 0.8348, 0.6317, 0.9614], ["O", 0.545, 0.5747, 0.6338], ["Al", 0.4882, 0.9473, 0.751], ["O", 0.6629, 0.3661, 0.9638], ["Al", 0.537, 0.8016, 0.8522], ["O", 0.0265, 0.4773, 0.6315], ["P", 0.65, 0.0149, 0.6448], ["O", 0.8992, 0.4404, 0.7029], ["O", 0.4605, 0.481, 0.7324], ["O", 0.2325, 0.2114, 0.9237], ["P", 0.9815, 0.8313, 0.6437], ["O", 0.695, 0.7318, 0.75], ["O", 0.289, 0.6251, 0.6322], ["Al", 0.168, 0.6262, 0.9495], ["O", 0.6064, 0.1876, 0.8813], ["Al", 0.0903, 0.0391, 0.7149], ["O", 0.1756, 0.3595, 0.6356], ["O", 0.5543, 0.9528, 0.8663], ["Al", 0.3388, 0.9453, 0.9469], ["O", 0.4815, 0.763, 0.9166], ["O", 0.8926, 0.9242, 0.8826], ["O", 0.5196, 0.1602, 0.8249], ["Al", 0.2447, 0.5544, 0.8382], ["O", 0.442, 0.6554, 0.6841], ["O", 0.6677, 0.0478, 0.9138], ["P", 0.7021, 0.5055, 0.9495], ["O", 0.469, 0.5956, 0.7881], ["O", 0.1168, 0.8336, 0.6341], ["Al", 0.5601, 0.6675, 0.9342], ["Al", 0.3398, 0.6079, 0.8997], ["O", 0.1076, 0.3292, 0.9516], ["O", 0.344, 0.928, 0.9106], ["Al", 0.2585, 0.2431, 0.6603], ["P", 0.1764, 0.0725, 0.9381], ["O", 0.4438, 0.7893, 0.767], ["O", 0.1435, 0.1299, 0.6842], ["O", 0.2827, 0.6396, 0.8056], ["O", 0.0088, 0.5125, 0.9635], ["O", 0.2295, 0.3909, 0.8345], ["P", 0.0096, 0.238, 0.734], ["O", 0.5844, 0.543, 0.9577], ["O", 0.8535, 0.6977, 0.6317], ["O", 0.6497, 0.4944, 0.7769], ["O", 0.1364, 0.6877, 0.7151], ["O", 0.6505, 0.6122, 0.6804], ["P", 0.4317, 0.7085, 0.7937], ["P", 0.1991, 0.8233, 0.7323], ["O", 0.3292, 0.3435, 0.9741], ["O", 0.6627, 0.0103, 0.7392], ["O", 0.4907, 0.0779, 0.7739], ["O", 0.7016, 0.4842, 0.9183], ["O", 0.6452, 0.3845, 0.6317], ["O", 0.0843, 0.1763, 0.8631], ["P", 0.7724, 0.7751, 0.8817], ["Al", 0.4582, 0.521, 0.6981], ["O", 0.3574, 0.9017, 0.7271], ["O", 0.9241, 0.2306, 0.7606], ["O", 0.7043, 0.7277, 0.9108]]}, "definitions": "The barrier for holes is the channel's valence edge less the insulator's, and that for electrons is the insulator's conduction edge less the channel's. By our own rule, the glass's valence edge passes over one filled level for every 20 anions, which in oxides usually puts it 0.2 to 0.7 eV under the highest, and with nitrogen can put it further. Its conduction edge passes over up to as many empty levels that are spread over fewer than ten atoms.", "run_times": ["r²SCAN and HSE06 on the channel's crystal (4 atoms): 11 s on 16 vCPUs (Intel Xeon).", "melt, quench and vibrations of the glass with PET-MAD, 6 runs (116 atoms): 2,844 to 3,034 s each on 4 vCPUs (AMD EPYC).", "r²SCAN relaxation of the glass in the DFT code, with no result: 338 s on 16 vCPUs (AMD EPYC).", "r²SCAN relaxation of the glass in the DFT code, 5 runs (116 atoms): 113 to 223 s each on 16 vCPUs (AMD EPYC).", "levels of the glass in the DFT code, once with HSE06 and twice with dielectric-dependent PBE0, 5 runs (116 atoms): 289 to 526 s each on 16 vCPUs (AMD EPYC, Intel Xeon).", "melt and quench of the insulator on the channel with PET-MAD, 10 runs (299 atoms): 737 to 2,264 s each on 16 vCPUs (AMD EPYC, Intel Xeon).", "r²SCAN relaxation of the stack in the DFT code, 10 runs (389 atoms): 384 to 886 s each on 16 vCPUs (AMD EPYC, Intel Xeon)."]}